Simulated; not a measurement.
{"formula": "Ba5Ta4O15", "space_group": "P-3m1", "property": "the gap's shift by zero-point motion and by warming, and its slope", "method": {"name": "the gap with temperature, starting from the crystal as relaxed in r²SCAN", "program": "VASP 6.6.1; our DFT code; the learned potential PET-OMAD; the learned potential PET-MAD", "settings": {"functional": "r2SCAN"}, "run_in": "r²SCAN", "by_quantity": ["band gap: r²SCAN's gap plus its shift to 300 K, by r²SCAN's harmonic phonons, and in part a learned potential's expansion of a structure that it relaxed and DFT didn't", "slope of the gap with temperature, zero-point shift of the gap: r²SCAN's harmonic phonons, and in part a learned potential's expansion of a structure that it relaxed and DFT didn't"], "in_general": "Second-order perturbation theory (Allen, Heine and Cardona, non-adiabatic) shifts the ground state's band edges by PBEsol's or r²SCAN's harmonic phonons, corrected for long polar waves. Thermal expansion comes from a learned potential, which relaxes the crystal itself, and its effect from the ground state's method. Anharmonicity, spin–orbit coupling and excitons are omitted. PBE's zero-point shifts mostly lie within 25% of measured ones (Miglio and others, 2020), and slopes are usually too gentle. A run that names no functional takes r²SCAN where the tool allows that for the crystal, and otherwise PBEsol. In our tests on 15 crystals, r²SCAN's zero-point shifts were 40% over measured ones at the median. PBEsol's shifts are ABINIT's or Quantum ESPRESSO 7.5's, with our own pseudopotentials. r²SCAN's are VASP's, from displaced supercells. Our scripts join the sums and work out α, the expansion, supercells' force constants and, outside ABINIT, the longest waves."}, "caution": "Some of these results are doubtful; see the notes after them.", "values": {"zero-point_shift_of_the_gap_with_r²SCAN's_phonons_in_meV": -477, "shift_of_the_gap_at_300_K_from_the_static_crystal's_with_r²SCAN's_phonons_in_meV": -557, "change_of_the_gap_with_temperature_near_300_K_with_r²SCAN's_phonons_in_meV/K": -0.537, "change_of_the_gap_with_temperature_near_300_K_at_a_fixed_lattice_with_r²SCAN's_phonons_in_meV/K": -0.542, "zero-point_shift_of_the_gap_at_a_fixed_lattice_with_r²SCAN's_phonons_in_meV": -478, "shift_of_the_gap_at_300_K_at_a_fixed_lattice_with_r²SCAN's_phonons_in_meV": -562, "band_gap_at_300_K_with_r²SCAN's_phonons_in_eV": 3.06, "Fröhlich_coupling_α_of_the_more_strongly_coupled_carrier_with_r²SCAN's_phonons": 4.8}, "structure": {"cell": {"a": 5.8, "c": 11.85}, "sites": [["Ba", "1a", 0, 0, 0], ["Ba", "2d", "1/3", "2/3", 0.2114], ["Ba", "2d", "1/3", "2/3", 0.5681], ["Ta", "2c", 0, 0, 0.3137], ["Ta", "2d", "1/3", "2/3", 0.8962], ["O", "3e", 0.5, 0, 0], ["O", "6i", 0.1633, 0.8367, 0.3859], ["O", "6i", 0.1689, 0.8311, 0.8093]], "relaxed_in": "r²SCAN", "starting_structure": "a measured one from the Crystallography Open Database"}, "notes_on_the_results": {"notes": ["The gap with temperature, by the non-adiabatic theory of Allen, Heine and Cardona in VASP, with r²SCAN's electrons and harmonic phonons in the ground state's own cell. Between the ground state's band edges this calculation has a gap of 3.56 eV.", "At a fixed lattice, zero-point motion moves the valence edge (at A) by +261 meV and the conduction edge (at Γ) by −217, and so the gap by −478. At 300 K these are +316, −246 and −562 meV.", "For comparison, the long-range field of polar phonons alone would bind a hole by 298 meV (α = 4.8, with ⟨√m⟩² = 2.5 electron masses), and an electron by 213 meV (α = 3.5, with ⟨√m⟩² = 1.3 electron masses). That is Fröhlich's αħω, with ε∞ = 4.4, ε₀ = 36.1 and a mean polar phonon of 62 meV. The Born charges and ε∞ are by perturbation theory in our DFT code, with r²SCAN.", "The phonons' mean energy is 39 meV. The atoms' root mean square displacements along one axis at 0 and 300 K are, in pm: O 5.8 and 8.7; Ba 3.6 and 8.0; Ta 2.7 and 5.7.", "The thermal expansion is by the quasi-harmonic approximation to first order, in the learned potential PET-OMAD, on a structure that the potential relaxed and DFT didn't. Put on the ground state's own cell, it changes the volume by +0.59% at 0 K and +1.30% at 300 K, by which temperature it has changed a by +0.43% and c by +0.43%. In r²SCAN that moves the gap by +2 and +5 meV, with a slope of +0.004 meV/K near 300 K. A second learned potential, PET-MAD, gives its own expansion, likewise of a structure that it relaxed, by which the gap in r²SCAN moves by +5 and +13 meV, with a slope of +0.031 meV/K. Such potentials' expansions are typically 10 to 20% off measurement, and they often err on which axis expands more.", "In all, the gap lies −477 meV from the static crystal's at 0 K, and −557 meV at 300 K. Near 300 K it changes by −0.537 meV/K: −0.542 by vibrations and +0.004 by expansion. With r²SCAN's static gap of 3.62 eV, that leaves 3.06 eV at 300 K.", "The phonons were calculated in one supercell, of 72 atoms and with one wave vector for its electrons, and interpolated to a mesh of 14×14×8, with a correction for longer polar waves. Halving that mesh moves the shifts at 0 and 300 K by 18 and 18 meV, and the slope by 0.02 meV/K. The sum's broadening, of 20 meV, makes the polar phonons' part of the slope a tenth or two too steep. Spin–orbit coupling is left out, which with Ta can change an edge and its shift."], "on_the_method": {"caveats": ["A second learned potential, PET-MAD, gives its own expansion, likewise of a structure that it relaxed, by which the gap in r²SCAN moves by +5 and +13 meV, with a slope of +0.031 meV/K. Such potentials' expansions are typically 10 to 20% off measurement, and they often err on which axis expands more."]}}, "run_times": {"this_calculation": ["Our DFT code, r²SCAN single point (24 atoms, 36 k-points): 6 s on 4 vCPUs (AMD EPYC).", "Our DFT code, r²SCAN single point, 7 runs (24 atoms, 196 k-points): 5 to 12 s each on 16 vCPUs, summing to 49 s.", "Our DFT code, r²SCAN DFPT permittivity and Born charges with their ground state (24 atoms, 36 k-points, further k-points of its own for the field's response): 17 s on 16 vCPUs (AMD EPYC).", "The learned potential PET-OMAD, relaxation, and quasi-harmonic phonons in supercells (24-atom unit cell): 3.7 min on 4 vCPUs (AMD EPYC).", "Our DFT code, r²SCAN single point with band energies, 7 runs (24 atoms, 36 k-points, bands at 43 k-points): 5 to 11 s each on 16 vCPUs, summing to 50 s.", "The learned potential PET-MAD, relaxation, and quasi-harmonic phonons in supercells (24-atom unit cell): 6.7 min on 4 vCPUs (AMD EPYC)."]}}